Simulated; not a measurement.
{"material": "amorphous Si₅₀Te₅₀ oxide", "nominal_atomic_percent": {"O": 66.67, "Si": 16.67, "Te": 16.67}, "how_its_cells_were_made": "The learned potential PET-MAD-S 1.6 cooled 6 melts of about 102 atoms (starting temperature 3400 to 4100 K) at 74 to 89 K/ps, with its pressure corrected to DFT's, to 45% of their starting temperature, and then to 300 K in a few ps. VASP, in r²SCAN+rVV10 without spin, then relaxed each glass's atoms and volume at 0 K. Springs kept the hot anions from pairing. So fast a quench leaves more disorder than a real glass has, and the composition may really crystallise or unmix.", "cell": "Number 4 of 6. One cell's values scatter about the glass's.", "atoms_in_the_cell": {"O": 68, "Si": 17, "Te": 17}, "structure": {"method": "A learned potential's quench, last relaxed in r²SCAN+rVV10 by our DFT code.", "cubic_cell_side_angstrom": 11.534, "positions_angstrom": {"O": [[0.75, 1.38, 11.32], [2.41, 3.97, 4.8], [10.23, 3.22, 2.18], [8.51, 2.53, 3.89], [4.56, 5.24, 6.05], [8.68, 9.59, 1.49], [1.75, 7.41, 8.37], [2.27, 5.03, 7.44], [2.96, 0.49, 3.64], [6.5, 10.55, 9.15], [1.94, 10.02, 9.84], [10.88, 10.49, 2.53], [0.96, 10.0, 7.4], [2.76, 6.56, 4.09], [8.7, 9.35, 10.05], [6.71, 6.01, 9.81], [9.46, 3.85, 8.58], [4.5, 3.73, 8.34], [7.04, 5.11, 4.96], [11.4, 11.39, 9.28], [2.63, 5.84, 10.26], [6.37, 0.69, 11.2], [9.65, 4.25, 11.3], [6.28, 9.36, 5.62], [11.52, 6.46, 10.76], [3.15, 8.29, 11.36], [3.02, 1.57, 1.16], [7.13, 3.11, 6.74], [11.18, 2.92, 5.0], [7.51, 4.92, 2.48], [5.09, 1.17, 8.98], [5.23, 3.03, 10.87], [6.91, 0.77, 5.26], [4.83, 6.34, 0.09], [2.44, 6.25, 1.37], [9.85, 6.03, 1.76], [6.27, 8.43, 10.74], [7.18, 8.11, 8.31], [9.34, 4.48, 6.02], [6.35, 9.43, 2.77], [9.48, 1.64, 6.66], [0.85, 1.7, 2.68], [8.57, 9.79, 4.14], [0.19, 8.94, 0.36], [3.47, 7.78, 6.35], [0.57, 5.14, 2.99], [3.85, 10.94, 5.98], [5.92, 3.07, 3.6], [7.51, 6.7, 0.61], [10.25, 11.27, 0.08], [0.83, 3.78, 10.04], [2.96, 2.18, 9.91], [10.51, 8.73, 5.83], [5.05, 5.55, 3.28], [11.12, 8.71, 9.22], [9.25, 6.74, 9.19], [4.04, 8.84, 3.97], [7.1, 2.59, 1.3], [8.13, 7.46, 3.02], [4.05, 8.7, 8.88], [7.69, 2.85, 10.25], [8.88, 0.64, 2.13], [4.31, 10.65, 10.62], [1.86, 10.83, 1.61], [10.03, 1.85, 10.08], [8.56, 10.71, 6.83], [1.32, 10.1, 4.82], [7.5, 5.73, 7.35]], "Si": [[2.1, 0.8, 2.24], [3.38, 9.4, 10.19], [3.22, 6.68, 0.06], [10.99, 0.71, 10.58], [8.24, 6.23, 1.96], [0.58, 9.98, 9.01], [5.53, 11.51, 10.01], [9.25, 3.27, 10.08], [7.18, 9.15, 9.58], [7.92, 9.06, 2.82], [6.35, 4.63, 3.57], [6.27, 6.85, 11.13], [7.71, 4.54, 6.29], [9.64, 10.91, 1.53], [6.63, 2.3, 11.33], [7.71, 6.58, 8.66], [4.5, 2.62, 9.47]], "Te": [[8.29, 9.15, 5.93], [7.11, 1.63, 3.0], [0.79, 9.32, 2.02], [10.03, 7.92, 10.58], [2.45, 4.91, 3.06], [4.52, 6.92, 4.8], [2.01, 2.79, 11.39], [10.48, 3.26, 6.89], [11.03, 4.65, 1.2], [3.58, 6.99, 8.07], [2.29, 0.15, 5.4], [3.39, 3.83, 6.53], [10.46, 1.9, 3.57], [0.79, 8.64, 6.06], [7.58, 1.17, 6.92], [0.87, 5.58, 9.31], [5.27, 10.22, 4.24]]}}, "density": {"method": "The volume that VASP's r²SCAN+rVV10 gave after the learned potential's quench.", "known_error": "It was 4% from the measured density (root mean square) in 45 oxide glasses and dense films.", "g_per_cm3": 4.04}, "thermal_conductivity": {"method": "Calculated by the harmonic theory of Allen and Feldman, in r²SCAN+rVV10 without spin, by our plane-wave PAW DFT code. That relaxed the cell's atoms again at its volume, to 0.003 eV/Å, and found its force constants by perturbation theory, at 500 eV and Γ. They were interpolated to 4×4×4 wavevectors, with the long-ranged forces of the Born charges. A mode's diffusivity sums its couplings to the others by the heat flux, and we gave that sum's delta function a Gaussian's standard deviation of 1.2 meV, which is four spacings of the lower half of the modes. The modes have Bose–Einstein statistics, and the structure is frozen at every temperature. Anharmonicity, the long free paths of sound waves, any electrons' heat and a film's interfaces are left out.", "known_error": "It usually reads low, and it failed its check on films. For about 55 bulk oxide glasses at room temperature, it gave a median 0.8 of the measured value, and 0.65 to 1.1 for eight in ten. About a quarter of those were measured as diffusivities, which we multiplied by our own heat capacities. For 19 oxide and nitride films the median was 0.8 too, but that range was 0.5 to 1.6, and it predicted the changes between one laboratory's films no better than assuming none. In–Zn and In–Ga–Zn oxides read 0.45 to 0.75, and no oxide of Hf or Zr could be checked. Other temperatures are nearly unchecked, and the cold values can be much lower still, as Si₃N₄'s was at 100 K.", "at_300_k_w_per_m_k": 0.591, "along_x_y_and_z_at_300_k_w_per_m_k": [0.596, 0.579, 0.598], "by_temperature_w_per_m_k": {"100 K": 0.331, "150 K": 0.435, "200 K": 0.504, "250 K": 0.554, "300 K": 0.591, "400 K": 0.641, "500 K": 0.671, "600 K": 0.69}}, "dielectric_response": {"method": "Perturbation theory in r²SCAN+rVV10 by our DFT code, on a shifted 2×2×2 mesh, with the ions' part from the harmonic modes at Γ. One soft mode can dominate that part in a cell.", "known_error": "These weren't themselves checked against measurements. In 356 oxide cells both constants were a median 2% above those of a method in VASP, whose static constant erred by about 25% against measured oxides. That one was 1.6 to 1.8 times too high for five of nine films with much La or Zr, and only 0.4 to 0.6 of the four highest measured constants, those of Nb₂O₅, SrTa₂O₆, LaLuO₃ and a bismuth borate.", "electronic_dielectric_constant": 3.32, "static_dielectric_constant": 11.1, "mean_born_charges_e": {"O": -1.9, "Si": 3.56, "Te": 4.05}}, "run_times": ["r²SCAN+rVV10 relaxation, perturbation theory with a field and Allen–Feldman sums in our DFT code (102 atoms): 599 s on 16 vCPUs (AMD EPYC)."]}